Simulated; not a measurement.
{"formula": "EuO", "space_group": "Fm-3m", "property": "the elastic constants, and the bulk, shear and Young's moduli, in HSE06+D3", "method": {"name": "small strains in HSE06, starting from the crystal as relaxed in HSE06+D3", "program": "dft", "run_in": "HSE06+D3", "in_general": "The crystal is relaxed in HSE06, with D3 dispersion if its ground state is in HSE06+D3 or has layers, chains or molecules, and strained slightly along each independent direction, in its magnetic order. Each cell's atoms are relaxed on a coarse k-mesh, and r²SCAN's change of stress on a fine one corrects for that, except in magnetic, correlated or nearly gapless insulators. The moduli are Hill's means at 0 K. The DFT code relaxes the crystal and each strained cell's atoms, and gives the stresses. Our own scripts combine them and fit the constants."}, "caution": "Some of these results are doubtful; see the notes after them.", "structure": {"cell": {"a": 5.05}, "sites": [["Eu", "4a", 0, 0, 0], ["O", "4b", 0.5, 0.5, 0.5]], "relaxed_in": "HSE06+D3", "starting_structure": "a measured one from the Crystallography Open Database"}, "values": {"bulk_modulus_in_HSE06+D3_in_GPa": 101, "shear_modulus_in_HSE06+D3_in_GPa": 66, "Young's_modulus_in_HSE06+D3_in_GPa": 163}, "notes_on_the_results": {"notes": ["The DFT code strained the relaxed crystal in HSE06+D3. Its largest moment is 6.75 μB. Its stresses are corrected for a coarse k-mesh by runs of r²SCAN+rVV10. r²SCAN has next to no gap there, so that correction is rough.", "Elastic constants in GPa (atoms relaxed under strains of about 2%): C₁₁ = 216, C₁₂ = 44.2, C₄₄ = 55.4.", "A polycrystal, by Hill's mean: bulk modulus 101 GPa, shear modulus 66.0 GPa, Young's modulus 163 GPa, Poisson's ratio 0.23.", "With 2,000 k-points on the coarse mesh in place of 1,331, the bulk and shear moduli are 101 and 66.0 GPa, and single strains' stiffnesses move by up to 1%.", "Held at the hybrid's lattice and not its own, and with its atoms relaxed, r²SCAN+rVV10 gives a bulk modulus of 102 GPa and a shear modulus of 65.4 GPa."], "on_the_method": {"caveats": ["The DFT code strained the relaxed crystal in HSE06+D3. Its largest moment is 6.75 μB. Its stresses are corrected for a coarse k-mesh by runs of r²SCAN+rVV10.", "r²SCAN has next to no gap there, so that correction is rough.", "With 2,000 k-points on the coarse mesh in place of 1,331, the bulk and shear moduli are 101 and 66.0 GPa, and single strains' stiffnesses move by up to 1%."]}}, "run_times": {"this_calculation": ["r²SCAN+rVV10 relaxation in a fixed cell for the elastic constants, 3 runs (2 atoms, 23×23×23 k-mesh, spin-polarised, 1 step): 13 to 31 s each on 16 vCPUs, summing to 74 s.", "HSE06+D3 relaxation in a fixed cell for the elastic constants, 3 runs (2 atoms, 11×11×11 k-mesh, spin-polarised, 1 step): 69 s to 2.5 min each on 16 vCPUs, summing to 5.7 min.", "r²SCAN+rVV10 single point for the elastic constants, 6 runs (2 atoms, spin-polarised): from 8 s (11×11×11 k-mesh) to 27 s (2,000 k-points) on 4 vCPUs (Intel Xeon), summing to 2.1 min.", "r²SCAN+rVV10 single point for the elastic constants, 2 runs (2 atoms, 23×23×23 k-mesh, spin-polarised): 75 to 82 s each on 16 vCPUs (Intel Xeon).", "HSE06+D3 single point for the elastic constants, 2 runs (2 atoms, 2,000 k-points, spin-polarised): 3.2 to 6.5 min each on 16 vCPUs.", "Together these used 5.3 vCPU-hours."]}}